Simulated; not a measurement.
{"formula": "BaZn2O3", "space_group": "Immm", "property": "point defect", "of": {"defect": "Cl on O's site", "site": ["O", "2c", 0.5, 0.5, 0]}, "method": {"name": "r²SCAN supercell at one k-point, searched from several starting structures in PBEsol, relaxed in VASP, given its energies by single points in our DFT code, corrected for its size, and set against HSE06's band edges", "program": "VASP 6.6.1 for the supercells' structures, with our DFT code for their energies, our DFT code for the band edges and the permittivity, and pydefect 0.10.1 for the correction", "known_error": "Twenty donors' levels were 0.15 eV from measured ones on average, but the seven deeper than 0.1 eV were 0.4 off and the worst 1.4; formation energies were 0.5 eV off for Schottky and Frenkel pairs, nearly all in halides, and a like calculation of neutral oxygen vacancies was 0.8 eV off. All those tests but the oxygen vacancies' had VASP's energies for the supercells, and not our DFT code's. The cells weren't relaxed again in our DFT code, which would usually change the energies only slightly."}, "notes": ["The remaining notes are on the crystal's structure and ground state.", "The gap of an oxide of Zn, Cd, In or tetravalent Sn in r²SCAN is often half the real one."], "caution": "Some of these results are doubtful; see the notes after them.", "values": {"host_band_gap_eV": 3.15, "stable_charges": [1, 0], "further_charges_may_be_stable": true, "transition_levels": [{"charges": "+1/0", "above_valence_band_eV": 3.14, "below_conduction_band_eV": 0.01, "kind": "shallow donor"}], "formation_energy_with_fermi_level_at_valence_band_top_eV": {"+1": 0.05, "0": 3.19}, "formation_energy_with_fermi_level_in_mid_gap_eV": 1.62, "growth_for_these_energies": {"favours_the_defect": "most", "chemical_potentials_from_elements_at_0_K_eV": {"Cl": -3.23, "O": -3.24}, "in_equilibrium_with": ["the phases into which the crystal would decompose, in its place", "solid ZnO from the Materials Project", "solid BaZnO₂ from the Materials Project", "solid BaZn₁₃ from the Materials Project", "solid Ba₄OCl₆ from the Materials Project"]}}, "structure": {"cell": {"a": 3.531, "b": 4.31, "c": 10.47}, "sites": [["Ba", "2a", 0, 0, 0], ["Zn", "4i", 0, 0, 0.3111], ["O", "2c", 0.5, 0.5, 0], ["O", "4j", 0.5, 0, 0.2146]], "relaxed_in": "r²SCAN", "starting_structure": "a calculated one from the Alexandria database"}, "ground_state": {"method": "r²SCAN", "program": "our DFT code", "energy_above_hull_meV_per_atom": 23, "magnetic_order": "none"}, "notes_on_the_results": {"notes": ["Charges from +1 to −1 were calculated, in a supercell of 54 atoms whose images lie 9.9 Å apart. There, at one mean-value k-point, away from Γ, VASP relaxed ten defect structures with PBEsol, and then, with r²SCAN, the best at each charge that the defect held. A relaxation stops, often at its first step in the second functional, once it is predicted to gain under 4 meV more in the first or 8 meV in the second, and that gain is counted. One that runs out of steps may have up to 50 meV left. The size correction (after Kumagai and Oba) uses a static permittivity of 16 to 39 by axis. Of two sites it is on the one that is lowest at a charge of +1, by 0.12 eV in PBEsol. Its other charges were started only there, and on another site its levels may differ.", "Aligned by the mean electrostatic potential, HSE06's valence-band top lies 0.84 eV below r²SCAN's, and its conduction-band bottom 0.24 eV above r²SCAN's, whose gap is 2.07 eV with the supercell's settings. Unless it is said below, a deep level stays put while those edges move, so its depth changes by that edge's shift.", "The formation energies and levels are from single points in our DFT code with r²SCAN, at the same k-point, on the structures that VASP relaxed: the perfect cell's and the defect's at a charge of +1. The elements' energies are our DFT code's too, as the chemical potentials are. The structures, the spins, the orbitals that decide which states count and the band masses are VASP's. So are r²SCAN's own gap and band edges above.", "The level (+1/0) is shallow: no deeper state of its electron was found by a search that began in PBEsol, and a hydrogen-like model with a calculated band mass of 0.32 free-electron masses binds it by under 0.01 eV.", "At a charge of +1, it has 2 Zn at 2.27 Å and 4 Ba at 2.99 Å, where O had 2 Zn at 1.98 Å and 4 Ba at 2.79 Å.", "These energies put the crystal 23 meV per atom above its competing phases of other formulas, which is within the functional's error, so it is taken as level with them, which narrows the chemical potentials' range or fixes them.", "At a charge of −1 the extra electrons spread widely from each of the search's usual starting structures that settled in PBEsol, whose conduction band lies too low. So three distorted starting structures were relaxed again at a k-point where that band lies 0.47 eV higher. None gave a settled structure with those electrons localised in the gap. A DX centre isn't ruled out.", "Cl₂ and O₂ are taken as no richer than at 1000 K and 1 bar, and all else is at 0 K. The supercell's shape and volume were held, and the strain around this Cl reaches its images, so the formation energies may be too high or too low.", "Only the nearest neighbours are listed, so longer bonds may be left out. HSE06 often makes so wide a gap too narrow, by a few tenths of an eV or, in the widest, by over 2 eV, so levels may lie further from one edge or both than is given, and one just inside the true gap may be missed. The edges' error also passes into the formation energies of charged states, and of those with a shallow or localised carrier."]}, "run_times": {"this_property": ["Our DFT code, r²SCAN single point, 3 runs: from 3 s (6 atoms, 128 k-points) to 32 s (54 atoms, 1 k-point, charged cell) on 4 vCPUs, summing to 61 s.", "Our DFT code, HSE06 single point (6 atoms, 128 k-points): 16 s on 16 vCPUs (AMD EPYC).", "Our DFT code, r²SCAN single point with band energies (6 atoms, 243 k-points, bands at 4 k-points): 7 s on 4 vCPUs (Intel Xeon).", "Our DFT code, r²SCAN DFPT Γ-point phonons, permittivity and Born charges with their ground state (6 atoms, 200 k-points, further k-points of its own for the field's response): 15 s on 16 vCPUs (AMD EPYC).", "pydefect, finite-size charge corrections, 9 runs: 2 to 3 s each on 4 vCPUs (AMD EPYC), summing to 19 s.", "Its runs, timed or not, include those on the perfect crystal, and any on an element, but not those behind its hull of competing phases."]}}